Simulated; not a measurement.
{"formula": "WB", "space_group": "I4_1/amd", "property": "the elastic constants, and the bulk, shear and Young's moduli", "method": {"name": "small strains, starting from the crystal as relaxed in BEEF-vdW", "program": "VASP 6.6.1", "run_in": "BEEF-vdW", "as_run": ["VASP strained the relaxed crystal, in BEEF-vdW."], "in_general": "The cell is strained slightly along each independent direction, its atoms are relaxed, and the elastic constants are read from the stresses, in the ground state's own method and magnetic order. The moduli are Hill's means for a dense polycrystal at 0 K. They say how a perfect crystal gives at first, and nothing of when it yields or breaks. Our DFT code, VASP or ABINIT gives the forces and stresses, and our own scripts fit the constants to them. Outside our DFT code they also relax the atoms, and they correct VASP's stress for its cutoff."}, "notes": ["VASP strained the relaxed crystal, in BEEF-vdW."], "structure": {"origin_choice": 2, "cell": {"a": 3.144, "c": 16.976}, "sites": [["W", "8e", 0, 0.25, 0.072], ["B", "8e", 0, 0.25, 0.2187]], "relaxed_in": "BEEF-vdW", "starting_structure": "a measured one from the Crystallography Open Database"}, "values": {"bulk_modulus_in_GPa": 343, "shear_modulus_in_GPa": 204, "Young's_modulus_in_GPa": 511}, "notes_on_the_results": {"notes": ["Elastic constants in GPa (atoms relaxed under strains of about 2%, x along a and y in the plane of a and b): C₁₁ = 558, C₁₂ = 236, C₁₃ = 231, C₃₃ = 573, C₄₄ = 227, C₆₆ = 254.", "A polycrystal, by Hill's mean: bulk modulus 343 GPa, shear modulus 204 GPa, Young's modulus 511 GPa, Poisson's ratio 0.25."]}, "run_times": {"this_calculation": ["The learned potential PET-OMat, finite-difference Hessian to precondition DFT's relaxation, 4 runs (8 atoms): 10 to 11 s each on 4 vCPUs (AMD EPYC), summing to 42 s.", "VASP, BEEF-vdW relaxation in a fixed cell for the elastic constants, 4 runs (8 atoms, 21×21×21 k-mesh): from 22 min to 84 min (both of those: 3 steps) on 16 vCPUs, summing to 3.4 h.", "Together these used 54 vCPU-hours."]}}